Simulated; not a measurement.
{"material": "Si₀.₈₇₅Ge₀.₁₂₅/Si on Si₀.₈₇₅Ge₀.₁₂₅(001)", "family": "junctions of silicon, germanium and tin", "design": {"substrate": "Si0.875Ge0.125", "face": "001", "first": "Si0.875Ge0.125", "second": "Si"}, "junction": "Si₀.₈₇₅Ge₀.₁₂₅/Si on Si₀.₈₇₅Ge₀.₁₂₅(001)", "substrate": "Si0.875Ge0.125", "face": "001", "method": "VASP. Each layer is strained to the substrate's lattice and relaxed in r²SCAN+rVV10. Its band edges are HSE06's, plus the shift that spin–orbit coupling gives the valence edge in r²SCAN. A superlattice of the two, relaxed in r²SCAN, lines them up. An alloy's conduction edge is the centre of its lowest unfolded valley. Its valence edge comes from the centre of its cell's three top levels, split again by the standard three-band formula, with its parents' calculated splitting under this strain and the cell's own strength of spin–orbit coupling.", "check_against_measurements": {"summary": "Against 19 measured junctions on (001), the barrier for holes missed by 0.10 eV on average, which passed narrowly. Most were measured by only one laboratory each, 17 have pure silicon as one side, and only three differ in tin, by up to 10%. The four barriers for electrons all join silicon to alloys with at most 35% germanium, so those in germanium-rich or tin alloys are unchecked, as are junctions of germanium with its tin alloys, the (110) face and the gaps.", "properties": {"barrier for holes": {"bar": "met", "least_change_taken_as_resolved": "0.2 eV"}, "barrier for electrons": {"bar": "missed, with only four measured junctions against the six needed, though those were 0.05 eV off on average", "least_change_taken_as_resolved": "0.2 eV"}}}, "limits": "The atoms are at rest and the interfaces abrupt. Each layer is taken as coherent and uniform, whether or not it could be grown so. This method's gaps are mostly too small, by up to about 0.3 eV in cubic III–V compounds, 0.5 in cubic II–VI ones and 0.9 in ZnO, so it can close a narrow gap that is really open. Against the centre of the top levels in cells of 256 atoms, in r²SCAN without spin–orbit coupling, an alloy's valence edge was mostly within 0.04 eV, but up to 0.12 too low in alloys of very unlike anions, whose highest, partly localised level lay up to 0.18 above it. The small cell also mixes the valleys, so the conduction edge can lie 0.3 eV above the cell's lowest level, and is then uncertain by about 0.1.", "definition": "A barrier is the step in energy that a carrier meets in passing from the first layer into the second, as the mean of the superlattice's two interfaces. For electrons it is the second layer's conduction edge less the first's, and for holes the first layer's valence edge less the second's.", "barriers_eV": {"HSE06": {"electrons": -0.1, "holes": 0.054}, "HSE06 with spin–orbit coupling": {"electrons": -0.1, "holes": 0.077}}, "alignment_as_calculated": "of type II, with electrons in the second layer and holes in the first, whose edges lie 0.97 eV apart, though its smaller barrier is near enough to zero for the method's error to change the type", "first_layer": {"material": "Si0.875Ge0.125", "cell": "one special quasirandom structure of 32 atoms", "unstrained_a_by_Vegards_law_A": 5.459, "mean_strain_in_plane_percent": 0.0, "strain_along_growth_axis_percent": -0.08, "mean_tensile_stress_in_plane_GPa": 0.2, "mean_bond_lengths_A": {"Ge–Ge": 2.427, "Si–Ge": 2.388, "Si–Si": 2.355}, "band_gap_eV": {"HSE06": 1.099, "HSE06 with spin–orbit coupling": 1.071}, "HSE06_valleys_above_conduction_edge_eV": {"Δ": [0.01, 0.01, 0.0], "X": [0.09, 0.13, 0.08], "L": [0.94, 0.93, 0.94, 0.93], "Γ": [2.11]}, "splitting_of_top_two_valence_bands_from_its_parents_under_this_strain_eV": 0.0, "small_cells_own_highest_level_above_the_valence_edge_eV": 0.003, "structure_before_relaxing": {"cell_A": [[7.72, 0.0, 0.0], [0.0, 7.72, 0.0], [0.0, 0.0, 10.918]], "symbols": ["Si", "Si", "Si", "Si", "Si", "Si", "Si", "Si", "Si", "Si", "Si", "Si", "Si", "Si", "Si", "Si", "Si", "Si", "Si", "Ge", "Si", "Ge", "Si", "Ge", "Si", "Si", "Si", "Si", "Si", "Si", "Ge", "Si"], "positions_A": [[0.0, 0.0, 0.682], [1.93, 0.0, 2.047], [1.93, 1.93, 3.412], [0.0, 1.93, 4.777], [0.0, 0.0, 6.141], [1.93, 0.0, 7.506], [1.93, 1.93, 8.871], [0.0, 1.93, 10.236], [0.0, 3.86, 0.682], [1.93, 3.86, 2.047], [1.93, 5.79, 3.412], [0.0, 5.79, 4.777], [0.0, 3.86, 6.141], [1.93, 3.86, 7.506], [1.93, 5.79, 8.871], [0.0, 5.79, 10.236], [3.86, 0.0, 0.682], [5.79, 0.0, 2.047], [5.79, 1.93, 3.412], [3.86, 1.93, 4.777], [3.86, 0.0, 6.141], [5.79, 0.0, 7.506], [5.79, 1.93, 8.871], [3.86, 1.93, 10.236], [3.86, 3.86, 0.682], [5.79, 3.86, 2.047], [5.79, 5.79, 3.412], [3.86, 5.79, 4.777], [3.86, 3.86, 6.141], [5.79, 3.86, 7.506], [5.79, 5.79, 8.871], [3.86, 5.79, 10.236]]}, "structure_after_relaxing": {"cell_A": [[7.72, 0.0, 0.0], [0.0, 7.72, 0.0], [0.0, 0.0, 10.909]], "symbols": ["Si", "Si", "Si", "Si", "Si", "Si", "Si", "Si", "Si", "Si", "Si", "Si", "Si", "Si", "Si", "Si", "Si", "Si", "Si", "Ge", "Si", "Ge", "Si", "Ge", "Si", "Si", "Si", "Si", "Si", "Si", "Ge", "Si"], "positions_A": [[0.004, 0.0, 0.68], [1.923, -0.004, 2.05], [1.906, 1.934, 3.384], [0.007, 1.933, 4.761], [0.028, -0.001, 6.106], [1.923, -0.007, 7.5], [1.907, 1.931, 8.843], [0.005, 1.934, 10.23], [0.007, 3.861, 0.686], [1.923, 3.864, 2.051], [1.926, 5.787, 3.41], [0.004, 5.786, 4.768], [0.004, 3.86, 6.127], [1.923, 3.867, 7.501], [1.926, 5.79, 8.87], [0.027, 5.787, 10.251], [3.856, -0.019, 0.707], [5.798, -0.007, 2.045], [5.814, 1.93, 3.389], [3.853, 1.933, 4.762], [3.832, -0.021, 6.132], [5.797, 0.018, 7.479], [5.814, 1.954, 8.862], [3.857, 1.934, 10.231], [3.853, 3.881, 0.712], [5.798, 3.868, 2.046], [5.794, 5.79, 3.416], [3.856, 5.786, 4.77], [3.856, 3.879, 6.152], [5.797, 3.843, 7.481], [5.793, 5.764, 8.891], [3.832, 5.787, 10.254]]}}, "second_layer": {"material": "Si", "cell": "four atoms", "unstrained_a_by_Vegards_law_A": 5.432, "mean_strain_in_plane_percent": 0.5, "strain_along_growth_axis_percent": -0.37, "mean_tensile_stress_in_plane_GPa": 0.9, "mean_bond_lengths_A": {"Si–Si": 2.357}, "band_gap_eV": {"HSE06": 1.053, "HSE06 with spin–orbit coupling": 1.047}, "HSE06_valleys_above_conduction_edge_eV": {"Δ": [0.08, 0.08, -0.0], "X": [0.23, 0.23, 0.16], "L": [1.11, 1.11, 1.11, 1.11], "Γ": [2.2]}, "r2SCAN_splitting_of_top_two_valence_bands_eV": 0.054, "structure_before_relaxing": {"cell_A": [[3.86, 0.0, 0.0], [0.0, 3.86, 0.0], [0.0, 0.0, 5.407]], "symbols": ["Si", "Si", "Si", "Si"], "positions_A": [[0.0, 0.0, 0.676], [1.93, 0.0, 2.028], [1.93, 1.93, 3.379], [0.0, 1.93, 4.731]]}, "structure_after_relaxing": {"cell_A": [[3.86, 0.0, 0.0], [0.0, 3.86, 0.0], [0.0, 0.0, 5.412]], "symbols": ["Si", "Si", "Si", "Si"], "positions_A": [[-0.0, -0.0, 0.676], [1.93, -0.0, 2.029], [1.93, 1.93, 3.382], [0.0, 1.93, 4.735]]}}, "superlattice_before_relaxing": {"cell_A": [[7.72, 0.0, 0.0], [0.0, 7.72, 0.0], [0.0, 0.0, 32.6]], "symbols": ["Si", "Si", "Si", "Si", "Si", "Si", "Si", "Si", "Si", "Si", "Si", "Si", "Si", "Si", "Si", "Si", "Si", "Si", "Si", "Ge", "Si", "Ge", "Si", "Ge", "Si", "Si", "Si", "Si", "Si", "Si", "Ge", "Si", "Si", "Si", "Si", "Si", "Si", "Si", "Si", "Si", "Si", "Si", "Si", "Ge", "Si", "Si", "Si", "Si", "Si", "Si", "Si", "Si", "Si", "Si", "Si", "Si", "Si", "Si", "Si", "Si", "Si", "Si", "Si", "Si", "Si", "Si", "Si", "Si", "Si", "Si", "Si", "Si", "Si", "Si", "Si", "Si", "Si", "Si", "Si", "Si", "Si", "Si", "Si", "Si", "Si", "Si", "Si", "Si", "Si", "Si", "Si", "Si", "Si", "Si", "Si", "Si"], "positions_A": [[0.004, 0.0, 0.68], [1.923, 7.717, 2.05], [1.906, 1.934, 3.384], [0.007, 1.933, 4.761], [0.028, 7.719, 6.106], [1.923, 7.714, 7.5], [1.907, 1.931, 8.843], [0.005, 1.934, 10.23], [0.007, 3.861, 0.686], [1.923, 3.864, 2.051], [1.926, 5.787, 3.41], [0.004, 5.786, 4.768], [0.004, 3.86, 6.127], [1.923, 3.867, 7.501], [1.926, 5.79, 8.87], [0.027, 5.787, 10.251], [3.856, 7.701, 0.707], [5.798, 7.713, 2.045], [5.814, 1.93, 3.389], [3.853, 1.933, 4.762], [3.832, 7.7, 6.132], [5.797, 0.018, 7.479], [5.814, 1.954, 8.862], [3.857, 1.934, 10.231], [3.853, 3.881, 0.712], [5.798, 3.868, 2.046], [5.794, 5.79, 3.416], [3.856, 5.786, 4.77], [3.856, 3.879, 6.152], [5.797, 3.843, 7.481], [5.793, 5.764, 8.891], [3.832, 5.787, 10.254], [0.004, 0.0, 11.589], [1.923, 7.717, 12.959], [1.906, 1.934, 14.293], [0.007, 1.933, 15.671], [0.007, 3.861, 11.595], [1.923, 3.864, 12.96], [1.926, 5.787, 14.32], [0.004, 5.786, 15.677], [3.856, 7.701, 11.616], [5.798, 7.713, 12.954], [5.814, 1.93, 14.298], [3.853, 1.933, 15.671], [3.853, 3.881, 11.621], [5.798, 3.868, 12.955], [5.794, 5.79, 14.325], [3.856, 5.786, 15.679], [0.0, 0.0, 17.04], [1.93, 0.0, 18.393], [1.93, 1.93, 19.746], [0.0, 1.93, 21.099], [0.0, 0.0, 22.452], [1.93, 0.0, 23.805], [1.93, 1.93, 25.158], [0.0, 1.93, 26.511], [0.0, 0.0, 27.864], [1.93, 0.0, 29.217], [1.93, 1.93, 30.57], [0.0, 1.93, 31.923], [0.0, 3.86, 17.04], [1.93, 3.86, 18.393], [1.93, 5.79, 19.746], [0.0, 5.79, 21.099], [0.0, 3.86, 22.452], [1.93, 3.86, 23.805], [1.93, 5.79, 25.158], [0.0, 5.79, 26.511], [0.0, 3.86, 27.864], [1.93, 3.86, 29.217], [1.93, 5.79, 30.57], [0.0, 5.79, 31.923], [3.86, 0.0, 17.04], [5.79, 0.0, 18.393], [5.79, 1.93, 19.746], [3.86, 1.93, 21.099], [3.86, 0.0, 22.452], [5.79, 0.0, 23.805], [5.79, 1.93, 25.158], [3.86, 1.93, 26.511], [3.86, 0.0, 27.864], [5.79, 0.0, 29.217], [5.79, 1.93, 30.57], [3.86, 1.93, 31.923], [3.86, 3.86, 17.04], [5.79, 3.86, 18.393], [5.79, 5.79, 19.746], [3.86, 5.79, 21.099], [3.86, 3.86, 22.452], [5.79, 3.86, 23.805], [5.79, 5.79, 25.158], [3.86, 5.79, 26.511], [3.86, 3.86, 27.864], [5.79, 3.86, 29.217], [5.79, 5.79, 30.57], [3.86, 5.79, 31.923]]}, "superlattice_after_relaxing": {"cell_A": [[7.72, 0.0, 0.0], [0.0, 7.72, 0.0], [0.0, 0.0, 32.6]], "symbols": ["Si", "Si", "Si", "Si", "Si", "Si", "Si", "Si", "Si", "Si", "Si", "Si", "Si", "Si", "Si", "Si", "Si", "Si", "Si", "Ge", "Si", "Ge", "Si", "Ge", "Si", "Si", "Si", "Si", "Si", "Si", "Ge", "Si", "Si", "Si", "Si", "Si", "Si", "Si", "Si", "Si", "Si", "Si", "Si", "Ge", "Si", "Si", "Si", "Si", "Si", "Si", "Si", "Si", "Si", "Si", "Si", "Si", "Si", "Si", "Si", "Si", "Si", "Si", "Si", "Si", "Si", "Si", "Si", "Si", "Si", "Si", "Si", "Si", "Si", "Si", "Si", "Si", "Si", "Si", "Si", "Si", "Si", "Si", "Si", "Si", "Si", "Si", "Si", "Si", "Si", "Si", "Si", "Si", "Si", "Si", "Si", "Si"], "positions_A": [[-0.001, -0.006, 0.682], [1.927, 7.714, 2.038], [1.906, 1.935, 3.369], [0.01, 1.933, 4.754], [0.029, 7.718, 6.098], [1.922, 7.713, 7.496], [1.906, 1.93, 8.84], [0.006, 1.935, 10.228], [-0.003, 3.866, 0.679], [1.927, 3.866, 2.028], [1.929, 5.784, 3.399], [0.004, 5.785, 4.758], [0.005, 3.861, 6.12], [1.923, 3.866, 7.497], [1.926, 5.789, 8.867], [0.03, 5.786, 10.252], [3.861, 7.719, 0.691], [5.794, 7.715, 2.043], [5.814, 1.93, 3.387], [3.851, 1.933, 4.756], [3.831, 7.699, 6.126], [5.797, 0.016, 7.475], [5.814, 1.954, 8.86], [3.855, 1.934, 10.23], [3.863, 3.862, 0.688], [5.794, 3.864, 2.043], [5.791, 5.79, 3.409], [3.856, 5.785, 4.765], [3.855, 3.879, 6.148], [5.798, 3.842, 7.476], [5.793, 5.762, 8.891], [3.83, 5.786, 10.255], [0.004, 0.001, 11.588], [1.922, 7.718, 12.96], [1.905, 1.928, 14.304], [-0.003, 1.93, 15.674], [0.01, 3.86, 11.596], [1.922, 3.863, 12.97], [1.924, 5.792, 14.325], [-0.001, 5.791, 15.682], [3.856, 7.701, 11.615], [5.798, 7.712, 12.95], [5.816, 1.93, 14.29], [3.863, 1.929, 15.673], [3.85, 3.88, 11.624], [5.798, 3.869, 12.952], [5.796, 5.791, 14.32], [3.861, 5.791, 15.673], [-0.001, 0.001, 17.033], [1.926, -0.003, 18.393], [1.93, 1.93, 19.743], [0.0, 1.931, 21.099], [-0.0, 0.002, 22.455], [1.93, 0.001, 23.808], [1.93, 1.93, 25.162], [-0.0, 1.93, 26.516], [0.0, 0.0, 27.87], [1.931, 0.001, 29.224], [1.932, 1.93, 30.582], [-0.001, 1.929, 31.934], [-0.001, 3.86, 17.032], [1.926, 3.864, 18.392], [1.927, 5.79, 19.749], [0.0, 5.79, 21.105], [-0.0, 3.859, 22.455], [1.93, 3.86, 23.808], [1.93, 5.791, 25.162], [-0.0, 5.79, 26.516], [0.0, 3.861, 27.871], [1.931, 3.859, 29.225], [1.932, 5.791, 30.577], [-0.001, 5.791, 31.923], [3.861, -0.024, 17.051], [5.794, -0.003, 18.394], [5.79, 1.93, 19.744], [3.86, 1.931, 21.098], [3.86, 0.001, 22.453], [5.79, 0.001, 23.808], [5.79, 1.93, 25.162], [3.86, 1.93, 26.515], [3.86, 0.001, 27.869], [5.789, 0.001, 29.224], [5.789, 1.93, 30.581], [3.861, 1.929, 31.936], [3.861, 3.884, 17.049], [5.794, 3.864, 18.393], [5.794, 5.79, 19.75], [3.86, 5.79, 21.1], [3.86, 3.86, 22.453], [5.79, 3.86, 23.808], [5.79, 5.79, 25.161], [3.86, 5.79, 26.516], [3.86, 3.86, 27.869], [5.789, 3.859, 29.224], [5.788, 5.791, 30.576], [3.861, 5.791, 31.934]]}, "run_times": ["r²SCAN+rVV10 relaxation of a strained layer in VASP, 2 runs (4 to 32 atoms): 70 to 489 s each on 16 vCPUs (AMD EPYC).", "r²SCAN and HSE06 levels of a strained layer in VASP, 2 runs (4 to 32 atoms): 25 to 466 s each on 16 vCPUs (Intel Xeon).", "r²SCAN levels of a strained layer, without and with spin–orbit coupling, in VASP, 2 runs (4 to 32 atoms): 23 to 240 s each on 16 vCPUs (AMD EPYC).", "r²SCAN relaxation of the superlattice in VASP (96 atoms): 732 s on 60 vCPUs (AMD EPYC)."]}